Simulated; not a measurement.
{"formula": "LaEuPd2", "space_group": "Amm2", "property": "Bader charges", "method": {"name": "r²SCAN, with Bader's analysis of the density", "program": "our DFT code", "known_error": "In our tests on over 100 crystals, our DFT code's and VASP's mean charges of an element differed by 0.01 e in the median, and by about 0.3 e at most, in perchlorates, where our DFT code's match a calculation with all the electrons."}, "notes": ["A Bader charge is not an oxidation state: in a salt it's usually smaller, and in an alloy it also counts how the atoms share the space.", "Our own script averages the atoms' charges, and gives any maximum of the density on a bond between two like atoms of a non-metal or metalloid to those atoms.", "Electrons between the atoms, as in an electride, count as an atom's unless the density has a maximum there.", "The remaining notes are on the crystal's structure and ground state.", "r²SCAN puts Eu's filled 4f levels too high, which narrows the gap of a compound of divalent Eu or closes it, and its volume can be 5% too small.", "r²SCAN can choose the wrong magnetic order in a metal."], "caution": "The crystal's structure or ground state is in some doubt; see the notes after the results.", "values": {"mean_charges_e": {"La": 1.4, "Eu": 1.22, "Pd": -1.31}, "mean_basin_volumes_Å3": {"La": 23.8, "Eu": 21.0, "Pd": 28.1}}, "structure": {"cell": {"a": 4.521, "b": 4.012, "c": 11.122}, "sites": [["La", "2a", 0, 0, 0], ["Eu", "2b", 0.5, 0, 0.2734], ["Pd", "2a", 0, 0, 0.7187], ["Pd", "2b", 0.5, 0, 0.5524]], "relaxed_in": "r²SCAN", "starting_structure": "a calculated one from the Open Quantum Materials Database"}, "ground_state": {"method": "r²SCAN", "program": "our DFT code", "energy_above_hull_meV_per_atom": 0, "magnetic_order": "ferromagnetic", "kind_of_order_is_decided_in_this_method": false}, "notes_on_the_results": {"notes": ["The remaining notes are on the crystal's structure and ground state.", "The magnetic order is undecided, since the lowest states are too close to rank with confidence."]}, "run_times": {"this_property": ["Our DFT code, r²SCAN single point with Bader charges (4 atoms, 2,112 k-points, spin-polarised): 2.3 min on 16 vCPUs (Intel Xeon)."]}}